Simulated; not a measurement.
{"formula": "Pd5PtSb2", "space_group": "Pbam", "property": "optical response and colour of a metal", "method": {"name": "r²SCAN", "program": "dft", "known_error": "In our tests on 21 metals, its reflectance near 633 nm missed the measured one by 4 percentage points in the median, but by 19 to 28 in copper, TiN and AuAl₂, and in an earlier test by 38 in VN."}, "notes": ["The spectrum is that of independent particles, without local fields or spin–orbit coupling. The free electrons' damping isn't calculated, but taken as 0.1 eV. The transitions between bands are smeared by 0.1 eV, and their lifetimes, which would smooth peaks and dips, are left out.", "A reflectance is a flat surface's at normal incidence, and the colour is that of its mirror reflection in daylight. They and ε are means over polarisations. The film is free-standing and has that mean ε, and the sunlight is AM1.5G. The sphere is far smaller than the wavelength, and a value for a range is a mean over photon energy.", "The lowest plasmon is taken as the first energy at which ε₁ rises through zero with an ε₂ under 2, or under 5 if that zero is sharp. The strongest peak of energy loss can lie far higher. Over 8 eV ε₁ often grazes zero, so the plasmon can be many eV wide, and another zero could have counted. Its energy hasn't been tested against measurement."], "structure": {"cell": {"a": 5.692, "b": 11.382, "c": 4.029}, "sites": [["Pd", "2a", 0, 0, 0], ["Pd", "4g", -0.0009, 0.2506, 0], ["Pd", "4h", 0.246, 0.1265, 0.5], ["Pt", "2c", 0, 0.5, 0], ["Sb", "4h", 0.2461, 0.3757, 0.5]], "relaxed_in": "r²SCAN", "starting_structure": "a calculated one from the Alexandria database"}, "values": {"unscreened_plasma_energy_of_free_electrons_eV": 4.03, "least_unscreened_plasma_energy_over_polarisations_eV": 3.96, "polarisation_of_plasmon_and_onset": "none, as they are those of the mean ε", "lowest_plasmon_eV": 14.03, "interband_onset_eV": null, "reflectance_percent": {"450 nm": 60, "550 nm": 66, "633 nm": 62, "650 nm": 61}, "permittivity_at_633_nm": {"ε1": 5.1, "ε2": 38}, "interband_ε2": {"0.5 eV": 39, "0.75 eV": 19, "1 eV": 15, "1.25 eV": 13, "1.5 eV": 22, "2 eV": 39, "3 eV": 13, "5 eV": 7.3}, "colour_CIELAB": {"L*": 84, "a*": -2, "b*": 4, "C*": 4}, "sunlight_absorbed_by_an_opaque_piece_percent": 41, "daylight_through_a_10_nm_film_percent": 14, "width_of_hyperbolic_range_eV": 0.0, "absorption_of_a_small_sphere_in_water_um2_per_um3": {"400 to 700 nm": 13, "700 to 1350 nm": 4.8}, "mean_interband_ε2_from_800_to_2500_nm": 19}, "ground_state": {"method": "r²SCAN", "program": "dft", "energy_above_hull_meV_per_atom": 83, "magnetic_order": "none"}, "notes_on_the_results": {"notes": ["The free electrons' plasma energy is 4.03 eV (4.2 along a, 4.0 along b and 4.0 along c). The mean ε₁ first rises through zero at 1.08 eV, but with an ε₂ of 15 that is too damped to count as a plasmon. The lowest zero that is sharp, or has little loss, is the plasmon at 14.03 eV.", "Up to 8 eV, the mean ε₂ of the transitions between bands has a local peak of 38 at 2.0 eV. It is already over 1 at 0.3 eV, the lowest energy that is looked at, so no onset is given. A clear window, in which it stays under 1 just above the plasmon, is looked for only where the plasmon lies under 5 eV.", "At 633 nm, depending on the polarisation, it reflects 62% along a, 63% along b and 61% along c, a contrast of 2 points.", "Between 0.5 and 5 eV, a small sphere of it in water absorbs with its most prominent peak at 1.09 eV, where its cross-section for each volume is 7.0 μm² per μm³ and ε is −2.6 + 16i for the polarisation that absorbs most. By 5 eV that cross-section has risen further, to 62. The sphere's plasmon needs ε₁ near −3.5 and a small ε₂.", "From 3.82 eV to 4.40 eV, ε₁ is negative for one polarisation and positive for another, and that is the widest of several such stretches. But to count as hyperbolic it has to be larger in size than ε₂ in both, and no such range is 0.05 eV wide. Within that stretch it comes nearest at 3.88 eV, where ε is 0.40 + 8.4i along a, −0.51 + 8.3i along b and 0.21 + 7.8i along c."]}, "run_times": {"this_property": ["r²SCAN single point with independent-particle optics (16 atoms, 240 k-points, 120-point k-mesh for the optics, 278 bands, k·p interpolation between the k-points): 7.8 min on 4 vCPUs (Intel Xeon)."]}}